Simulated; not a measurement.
{"material": "amorphous GeO₂ on InAlAs₂", "family": "amorphous insulators on silicon, germanium and other cubic channels", "design": {"channel": "InAlAs2", "host": "Ge", "guest": "Ge", "share": 0.1, "nitrogen": 0}, "what": "one periodic stack of amorphous GeO₂ and InAlAs₂(001), with two interfaces", "formula": "Al24In24As40Ge52O116", "method": "A stack is periodic, with two abrupt interfaces on InAlAs₂(001), and has no native oxide, interlayer, hydrogen or fixed charge. Both of the channel's faces end in Al and In. The insulator has just enough extra anions to take the electrons of the faces' cut bonds. The channel is an unstrained, ordered cell of eight atoms, and not a random alloy. The insulator was melted and quenched between the faces by the learned potential PET-MAD, with every mass set to 25 u, under restraints that keep the channel whole, its back bonds free of anions, the anions apart and the film unpolarised. Then r²SCAN relaxed it for up to about eight steps at one k-point, with the channel's inner planes held, and lined up the two sides by the potentials at their atoms. The insulator's edges are medians over 6 cells of the glass alone, which PET-MAD quenched and r²SCAN relaxed. They are from PBE0 with 1/ε∞ of exact exchange, in one snapshot of PET-MAD's zero-point and 300 K vibrations. The channel's edges are HSE06's at r²SCAN's lattice, with the valence edge raised as spin–orbit coupling raises r²SCAN's. The code is our DFT code, but for the channel's lattice and spin–orbit shift and the glass's ε∞, which are VASP's.", "check_against_measurements": {"summary": "This method failed its check, against internal photoemission from one group on 12 channels and photoemission from seven groups on silicon. Between channels, a change in the insulator's conduction edge over the channel's valence edge was 0.68 eV off (root mean square), where 0.5 was allowed and predicting no change gives 0.70. A change of insulator was 0.69 eV off for electrons, against 0.64, and 0.87 for holes, against 0.92. Without silica, both were about twice as far off as predicting no change. Against internal photoemission, the conduction edges of insulators other than silica lay 0.5 eV too low on silicon, on average, and 0.5 eV too high on germanium. Barriers for holes were 0.7 eV too high on average, and Al₂O₃'s and HfO₂'s on silicon 0.9 to 2.3 eV too high. Nine of the alloy channels weren't compared, SiGe among them. The channel's gap, which the barrier for electrons subtracts, is unchecked, as are the density, the permittivity and the bonds.", "properties": {}}, "caveats": ["The potential feels no long-range field, and it sets where the ions near the interface end up, and so the interface's dipole. Melting eight pairs again in r²SCAN moved their mean barriers by up to 0.7 eV, and the standard errors leave that out.", "A stack has a gap if r²SCAN gives it over 0.3 eV at its one k-point. The others are averaged in, and the mean is unsound if they are the majority.", "By our own rule, a cell is partly crystallised if its cations' strongest Bragg peak is over half a perfect crystal's. Glassy ones have 0.15 to 0.4 of it, and some lie between.", "The hybrid's gaps of these glasses can miss those of real films by about 2 eV either way. Silica's is 9.9 eV against a measured 8.9 (Afanas'ev and Stesmans, 2000)."], "this_stack": {"electron_barrier_ev": 0.494, "hole_barrier_ev": 4.789, "r2scan_gap_at_one_k_point_ev": 0.994}, "mean_of_all_stacks": {"electron_barrier_ev": 0.67, "hole_barrier_ev": 4.614, "percent_with_a_gap": 50.0}, "partly_crystallised": false, "strongest_bragg_peak_of_the_cations": 0.179, "mean_atom_of_the_channel_faces": {"bonds_to_insulator_anions": 2.188, "bonds_to_insulator_cations": 0.062, "bonds_along_the_face": 0.0, "share_with_under_four_bonds": 0.125}, "largest_force_left_ev_angstrom": 0.314, "quench_ps": 15.0, "structure_from_learned_potential": {"lattice_angstrom": [[11.771, 0.0, 0.0], [0.0, 11.771, 0.0], [0.0, 0.0, 34.937]], "sites_fractional": [["Al", 0.9748, 0.9933, 0.4374], ["In", 0.2675, 0.2737, 0.4182], ["Al", 0.9919, 0.5083, 0.4172], ["In", 0.2405, 0.733, 0.4192], ["Al", 0.5213, 0.0525, 0.4434], ["In", 0.7591, 0.2574, 0.4115], ["Al", 0.5422, 0.5172, 0.4303], ["In", 0.7809, 0.7874, 0.4127], ["As", 0.1065, 0.3733, 0.378], ["As", 0.398, 0.1276, 0.3822], ["As", 0.1139, 0.8692, 0.3787], ["As", 0.404, 0.6215, 0.3841], ["As", 0.6118, 0.3837, 0.3786], ["As", 0.9021, 0.1203, 0.3804], ["As", 0.6047, 0.8894, 0.3843], ["As", 0.8897, 0.6327, 0.3736], ["Al", 0.0005, 0.2475, 0.3359], ["In", 0.2537, 0.0006, 0.3398], ["Al", 0.0069, 0.7544, 0.3347], ["In", 0.2546, 0.5031, 0.3391], ["Al", 0.5005, 0.2513, 0.3369], ["In", 0.7502, 0.0008, 0.3395], ["Al", 0.5063, 0.7543, 0.3394], ["In", 0.752, 0.503, 0.3362], ["As", 0.1142, 0.125, 0.2948], ["As", 0.3858, 0.375, 0.2948], ["As", 0.1142, 0.625, 0.2948], ["As", 0.3858, 0.875, 0.2948], ["As", 0.6142, 0.125, 0.2948], ["As", 0.8858, 0.375, 0.2948], ["As", 0.6142, 0.625, 0.2948], ["As", 0.8858, 0.875, 0.2948], ["Al", 0.0, 0.0, 0.2527], ["In", 0.25, 0.25, 0.2527], ["Al", 0.0, 0.5, 0.2527], ["In", 0.25, 0.75, 0.2527], ["Al", 0.5, 0.0, 0.2527], ["In", 0.75, 0.25, 0.2527], ["Al", 0.5, 0.5, 0.2527], ["In", 0.75, 0.75, 0.2527], ["As", 0.1142, 0.375, 0.2106], ["As", 0.3858, 0.125, 0.2106], ["As", 0.1142, 0.875, 0.2106], ["As", 0.3858, 0.625, 0.2106], ["As", 0.6142, 0.375, 0.2106], ["As", 0.8858, 0.125, 0.2106], ["As", 0.6142, 0.875, 0.2106], ["As", 0.8858, 0.625, 0.2106], ["Al", 0.0, 0.25, 0.1685], ["In", 0.25, 0.0, 0.1685], ["Al", 0.0, 0.75, 0.1685], ["In", 0.25, 0.5, 0.1685], ["Al", 0.5, 0.25, 0.1685], ["In", 0.75, 0.0, 0.1685], ["Al", 0.5, 0.75, 0.1685], ["In", 0.75, 0.5, 0.1685], ["As", 0.1142, 0.125, 0.1263], ["As", 0.3858, 0.375, 0.1263], ["As", 0.1142, 0.625, 0.1263], ["As", 0.3858, 0.875, 0.1263], ["As", 0.6142, 0.125, 0.1263], ["As", 0.8858, 0.375, 0.1263], ["As", 0.6142, 0.625, 0.1263], ["As", 0.8858, 0.875, 0.1263], ["Al", 0.0011, 0.0009, 0.0851], ["In", 0.2477, 0.2527, 0.084], ["Al", 0.0041, 0.4996, 0.0841], ["In", 0.2568, 0.7383, 0.0852], ["Al", 0.506, 0.9985, 0.084], ["In", 0.7621, 0.2366, 0.0858], ["Al", 0.5026, 0.5006, 0.0847], ["In", 0.7451, 0.7493, 0.0816], ["As", 0.1202, 0.382, 0.0413], ["As", 0.3959, 0.1334, 0.0434], ["As", 0.1108, 0.8645, 0.0468], ["As", 0.3985, 0.6295, 0.0427], ["As", 0.628, 0.3691, 0.0486], ["As", 0.9036, 0.1307, 0.0412], ["As", 0.6087, 0.8766, 0.0379], ["As", 0.8896, 0.6205, 0.0413], ["Al", 0.0343, 0.2491, 0.992], ["In", 0.2711, 0.9761, 0.0157], ["Al", 0.9835, 0.7643, 0.9993], ["In", 0.2812, 0.4869, 0.0011], ["Al", 0.5093, 0.2695, 0.002], ["In", 0.7821, 0.979, 0.0043], ["Al", 0.4994, 0.7597, 0.9846], ["In", 0.7833, 0.4619, 0.0036], ["O", 0.7766, 0.4193, 0.8446], ["O", 0.1863, 0.3055, 0.6481], ["O", 0.8925, 0.5024, 0.9088], ["O", 0.9886, 0.939, 0.6559], ["O", 0.3952, 0.2031, 0.6786], ["Ge", 0.6012, 0.1618, 0.5493], ["Ge", 0.3346, 0.3152, 0.6523], ["O", 0.2831, 0.4278, 0.8666], ["O", 0.2891, 0.8511, 0.4668], ["Ge", 0.064, 0.4263, 0.5459], ["Ge", 0.4724, 0.3699, 0.5093], ["Ge", 0.7596, 0.1034, 0.4815], ["O", 0.3863, 0.3833, 0.7932], ["O", 0.95, 0.0685, 0.7898], ["O", 0.5766, 0.2979, 0.8312], ["O", 0.1895, 0.2492, 0.8186], ["O", 0.9849, 0.1763, 0.6159], ["Ge", 0.6395, 0.7692, 0.9076], ["Ge", 0.545, 0.5817, 0.8736], ["O", 0.0968, 0.5742, 0.445], ["Ge", 0.2061, 0.1252, 0.8457], ["Ge", 0.2582, 0.3832, 0.8194], ["O", 0.4874, 0.7285, 0.4972], ["Ge", 0.5318, 0.4882, 0.9537], ["O", 0.9078, 0.8399, 0.5513], ["O", 0.5279, 0.5466, 0.8267], ["O", 0.2937, 0.6291, 0.4723], ["O", 0.7701, 0.0859, 0.943], ["Ge", 0.5727, 0.8451, 0.5088], ["O", 0.738, 0.8623, 0.8891], ["O", 0.6068, 0.0749, 0.6952], ["Ge", 0.028, 0.9263, 0.5488], ["O", 0.6947, 0.6183, 0.8874], ["Ge", 0.3263, 0.5694, 0.655], ["O", 0.4705, 0.0924, 0.5486], ["Ge", 0.0877, 0.709, 0.9204], ["Ge", 0.9419, 0.3488, 0.7061], ["O", 0.015, 0.377, 0.7481], ["O", 0.9459, 0.0035, 0.8968], ["O", 0.102, 0.2875, 0.5588], ["O", 0.6112, 0.3053, 0.6641], ["Ge", 0.3383, 0.7416, 0.5048], ["O", 0.5008, 0.4751, 0.904], ["O", 0.0899, 0.8802, 0.5069], ["Ge", 0.5658, 0.9367, 0.6848], ["O", 0.3592, 0.165, 0.9275], ["O", 0.1687, 0.5132, 0.5273], ["O", 0.5667, 0.0818, 0.8948], ["O", 0.4012, 0.5716, 0.6122], ["O", 0.8055, 0.2497, 0.4736], ["O", 0.2701, 0.5184, 0.944], ["O", 0.8117, 0.8036, 0.6342], ["O", 0.7475, 0.4586, 0.5086], ["O", 0.4196, 0.1436, 0.465], ["Ge", 0.6713, 0.3172, 0.619], ["O", 0.1795, 0.583, 0.6432], ["O", 0.3954, 0.8273, 0.6157], ["O", 0.8067, 0.5735, 0.6344], ["O", 0.6042, 0.6987, 0.6147], ["O", 0.7963, 0.3774, 0.7093], ["O", 0.1176, 0.9134, 0.5881], ["O", 0.005, 0.1336, 0.9599], ["Ge", 0.7508, 0.6894, 0.6095], ["O", 0.5146, 0.7259, 0.8832], ["O", 0.569, 0.2601, 0.7367], ["O", 0.2464, 0.3841, 0.4627], ["O", 0.9982, 0.2209, 0.6905], ["Ge", 0.1962, 0.514, 0.4769], ["O", 0.6636, 0.5945, 0.4448], ["O", 0.8845, 0.6486, 0.8407], ["O", 0.795, 0.2375, 0.768], ["O", 0.8587, 0.2674, 0.5521], ["O", 0.8872, 0.86, 0.9831], ["O", 0.594, 0.2874, 0.5221], ["Ge", 0.8218, 0.7521, 0.5237], ["O", 0.202, 0.8412, 0.6625], ["Ge", 0.7836, 0.5472, 0.4694], ["Ge", 0.0155, 0.9475, 0.8089], ["O", 0.7062, 0.0786, 0.527], ["O", 0.6404, 0.4416, 0.7707], ["Ge", 0.8194, 0.5445, 0.8676], ["Ge", 0.0888, 0.1937, 0.6511], ["O", 0.22, 0.0002, 0.9561], ["O", 0.3547, 0.1049, 0.8485], ["O", 0.3673, 0.6844, 0.6829], ["O", 0.8678, 0.4581, 0.4403], ["O", 0.0751, 0.6893, 0.9693], ["O", 0.1763, 0.0745, 0.6506], ["Ge", 0.9078, 0.1196, 0.9238], ["O", 0.7262, 0.9964, 0.7743], ["O", 0.145, 0.5578, 0.7215], ["O", 0.4553, 0.4828, 0.5416], ["O", 0.2873, 0.769, 0.5473], ["O", 0.989, 0.069, 0.5431], ["Ge", 0.1965, 0.4787, 0.9041], ["O", 0.7719, 0.665, 0.5608], ["O", 0.0303, 0.8158, 0.7845], ["O", 0.7829, 0.7609, 0.7778], ["Ge", 0.375, 0.1378, 0.5126], ["O", 0.4454, 0.3893, 0.9799], ["Ge", 0.5391, 0.2046, 0.6913], ["Ge", 0.5386, 0.8299, 0.6038], ["Ge", 0.2116, 0.1468, 0.938], ["O", 0.9588, 0.5966, 0.7704], ["O", 0.9307, 0.3559, 0.9724], ["O", 0.9891, 0.4867, 0.5856], ["Ge", 0.7095, 0.2859, 0.8537], ["O", 0.2004, 0.8023, 0.9102], ["Ge", 0.4663, 0.4568, 0.5902], ["Ge", 0.7515, 0.8731, 0.7463], ["O", 0.8696, 0.6587, 0.4873], ["O", 0.2543, 0.0534, 0.5165], ["O", 0.5825, 0.1817, 0.9717], ["O", 0.9535, 0.7609, 0.9073], ["O", 0.4197, 0.9174, 0.692], ["Ge", 0.348, 0.8202, 0.6629], ["O", 0.1171, 0.0329, 0.4484], ["O", 0.6103, 0.8114, 0.9533], ["O", 0.9074, 0.8794, 0.8365], ["Ge", 0.124, 0.9407, 0.6367], ["O", 0.7165, 0.8214, 0.4968], ["Ge", 0.8856, 0.8734, 0.8858], ["Ge", 0.8061, 0.1091, 0.7925], ["O", 0.1645, 0.4849, 0.8004], ["Ge", 0.073, 0.5075, 0.7623], ["Ge", 0.297, 0.8832, 0.9347], ["O", 0.9822, 0.4589, 0.6683], ["Ge", 0.0771, 0.5866, 0.6785], ["O", 0.4923, 0.6241, 0.9655], ["O", 0.9783, 0.41, 0.5051], ["O", 0.6469, 0.1881, 0.596], ["O", 0.395, 0.932, 0.902], ["O", 0.9841, 0.6983, 0.6806], ["O", 0.6137, 0.4392, 0.5984], ["Ge", 0.6995, 0.3281, 0.7445], ["O", 0.6807, 0.2833, 0.903], ["O", 0.4901, 0.4255, 0.4643], ["Ge", 0.9521, 0.3726, 0.9222], ["O", 0.9026, 0.2497, 0.8986], ["O", 0.3538, 0.4412, 0.6788], ["O", 0.6603, 0.1153, 0.4433], ["O", 0.4016, 0.3302, 0.6077], ["O", 0.3674, 0.8401, 0.9771], ["Ge", 0.1935, 0.9597, 0.4831], ["Ge", 0.9091, 0.8242, 0.6709], ["O", 0.8792, 0.0287, 0.4737], ["Ge", 0.9155, 0.7179, 0.7958], ["O", 0.1141, 0.5959, 0.8895], ["O", 0.1832, 0.2327, 0.9769], ["O", 0.6762, 0.4667, 0.9581], ["O", 0.8647, 0.8821, 0.7144], ["O", 0.7701, 0.1547, 0.8397], ["Ge", 0.8444, 0.3466, 0.5096], ["Ge", 0.8951, 0.4631, 0.6231], ["O", 0.5766, 0.8736, 0.5583], ["O", 0.8187, 0.3382, 0.6262], ["O", 0.53, 0.9535, 0.4796], ["O", 0.0976, 0.3696, 0.9137], ["Ge", 0.4195, 0.0763, 0.8924], ["O", 0.6018, 0.9247, 0.6366], ["O", 0.1486, 0.1371, 0.8924], ["Ge", 0.5294, 0.4126, 0.8034], ["O", 0.3566, 0.2829, 0.5221], ["Ge", 0.6451, 0.1608, 0.9282], ["Ge", 0.9853, 0.1961, 0.5668], ["O", 0.9319, 0.8582, 0.4259], ["O", 0.6312, 0.8471, 0.7186], ["O", 0.1443, 0.0001, 0.8269]]}, "structure_after_r2scan": {"lattice_angstrom": [[11.771, 0.0, 0.0], [0.0, 11.771, 0.0], [0.0, 0.0, 34.937]], "sites_fractional": [["Al", 0.9573, 0.985, 0.4368], ["In", 0.268, 0.2782, 0.4209], ["Al", 0.9871, 0.5162, 0.4182], ["In", 0.2225, 0.7287, 0.4188], ["Al", 0.4995, 0.0668, 0.4404], ["In", 0.7465, 0.2527, 0.4085], ["Al", 0.5323, 0.5186, 0.4297], ["In", 0.7661, 0.7819, 0.4114], ["As", 0.1015, 0.3724, 0.3808], ["As", 0.3914, 0.1331, 0.3805], ["As", 0.1076, 0.8762, 0.3796], ["As", 0.394, 0.624, 0.3854], ["As", 0.6061, 0.3873, 0.3781], ["As", 0.8948, 0.1183, 0.3802], ["As", 0.5957, 0.8883, 0.3834], ["As", 0.8872, 0.6359, 0.373], ["Al", 0.9985, 0.2466, 0.3364], ["In", 0.2507, 0.9958, 0.3393], ["Al", 0.0083, 0.7565, 0.3346], ["In", 0.2508, 0.4995, 0.3398], ["Al", 0.5004, 0.2522, 0.3361], ["In", 0.7453, 0.9962, 0.339], ["Al", 0.5026, 0.7529, 0.339], ["In", 0.752, 0.5026, 0.336], ["As", 0.1142, 0.125, 0.2948], ["As", 0.3858, 0.375, 0.2948], ["As", 0.1142, 0.625, 0.2948], ["As", 0.3858, 0.875, 0.2948], ["As", 0.6142, 0.125, 0.2948], ["As", 0.8858, 0.375, 0.2948], ["As", 0.6142, 0.625, 0.2948], ["As", 0.8858, 0.875, 0.2948], ["Al", 0.0, 0.0, 0.2527], ["In", 0.25, 0.25, 0.2527], ["Al", 0.0, 0.5, 0.2527], ["In", 0.25, 0.75, 0.2527], ["Al", 0.5, 0.0, 0.2527], ["In", 0.75, 0.25, 0.2527], ["Al", 0.5, 0.5, 0.2527], ["In", 0.75, 0.75, 0.2527], ["As", 0.1142, 0.375, 0.2106], ["As", 0.3858, 0.125, 0.2106], ["As", 0.1142, 0.875, 0.2106], ["As", 0.3858, 0.625, 0.2106], ["As", 0.6142, 0.375, 0.2106], ["As", 0.8858, 0.125, 0.2106], ["As", 0.6142, 0.875, 0.2106], ["As", 0.8858, 0.625, 0.2106], ["Al", 0.0, 0.25, 0.1685], ["In", 0.25, 0.0, 0.1685], ["Al", 0.0, 0.75, 0.1685], ["In", 0.25, 0.5, 0.1685], ["Al", 0.5, 0.25, 0.1685], ["In", 0.75, 0.0, 0.1685], ["Al", 0.5, 0.75, 0.1685], ["In", 0.75, 0.5, 0.1685], ["As", 0.1142, 0.125, 0.1263], ["As", 0.3858, 0.375, 0.1263], ["As", 0.1142, 0.625, 0.1263], ["As", 0.3858, 0.875, 0.1263], ["As", 0.6142, 0.125, 0.1263], ["As", 0.8858, 0.375, 0.1263], ["As", 0.6142, 0.625, 0.1263], ["As", 0.8858, 0.875, 0.1263], ["Al", 0.9979, 0.0037, 0.0845], ["In", 0.2412, 0.2583, 0.0839], ["Al", 0.9999, 0.5023, 0.0835], ["In", 0.253, 0.7429, 0.0847], ["Al", 0.502, 0.0008, 0.0837], ["In", 0.7574, 0.2416, 0.0855], ["Al", 0.4982, 0.5042, 0.0838], ["In", 0.7415, 0.7522, 0.0821], ["As", 0.1073, 0.3797, 0.0391], ["As", 0.388, 0.1359, 0.043], ["As", 0.1032, 0.8654, 0.0452], ["As", 0.3905, 0.632, 0.0399], ["As", 0.6184, 0.3684, 0.0466], ["As", 0.8947, 0.1314, 0.0395], ["As", 0.5986, 0.8731, 0.0373], ["As", 0.8816, 0.6229, 0.0402], ["Al", 0.0098, 0.2478, 0.989], ["In", 0.2585, 0.9835, 0.014], ["Al", 0.9705, 0.7697, 0.9983], ["In", 0.2646, 0.4899, 0.9997], ["Al", 0.4935, 0.2717, 0.0006], ["In", 0.7689, 0.9784, 0.0044], ["Al", 0.4825, 0.7607, 0.9832], ["In", 0.7683, 0.4677, 0.002], ["O", 0.7374, 0.43, 0.8401], ["O", 0.1375, 0.2948, 0.6483], ["O", 0.8679, 0.5056, 0.9037], ["O", 0.9274, 0.9111, 0.6386], ["O", 0.3497, 0.201, 0.6768], ["Ge", 0.5809, 0.1658, 0.5473], ["Ge", 0.2853, 0.3119, 0.6514], ["O", 0.2528, 0.4409, 0.863], ["O", 0.2709, 0.8417, 0.4719], ["Ge", 0.0334, 0.434, 0.5484], ["Ge", 0.4497, 0.3737, 0.5084], ["Ge", 0.743, 0.1064, 0.4796], ["O", 0.3434, 0.3916, 0.7904], ["O", 0.9083, 0.0778, 0.7865], ["O", 0.5368, 0.3061, 0.8293], ["O", 0.1513, 0.2566, 0.8176], ["O", 0.9447, 0.1642, 0.6149], ["Ge", 0.6116, 0.7717, 0.906], ["Ge", 0.5116, 0.5857, 0.8733], ["O", 0.0957, 0.5832, 0.4459], ["Ge", 0.174, 0.1295, 0.8428], ["Ge", 0.2171, 0.3913, 0.8175], ["O", 0.4883, 0.7383, 0.488], ["Ge", 0.5169, 0.4891, 0.952], ["O", 0.8868, 0.8511, 0.5539], ["O", 0.4908, 0.5533, 0.8259], ["O", 0.2898, 0.6223, 0.4795], ["O", 0.7438, 0.0916, 0.9376], ["Ge", 0.5579, 0.8618, 0.5055], ["O", 0.7099, 0.8601, 0.8841], ["O", 0.5602, 0.0659, 0.6822], ["Ge", 0.0084, 0.9363, 0.5526], ["O", 0.6626, 0.6201, 0.8871], ["Ge", 0.2712, 0.5675, 0.6539], ["O", 0.4524, 0.0933, 0.5463], ["Ge", 0.0666, 0.7185, 0.9181], ["Ge", 0.8844, 0.3643, 0.7042], ["O", 0.9607, 0.3941, 0.7452], ["O", 0.9092, 0.0132, 0.888], ["O", 0.0701, 0.299, 0.5655], ["O", 0.566, 0.3031, 0.6626], ["Ge", 0.347, 0.7402, 0.5033], ["O", 0.4774, 0.4732, 0.9026], ["O", 0.0848, 0.8722, 0.5161], ["Ge", 0.5146, 0.9254, 0.6758], ["O", 0.3292, 0.1741, 0.922], ["O", 0.1402, 0.5207, 0.5305], ["O", 0.5384, 0.0947, 0.8889], ["O", 0.3388, 0.5651, 0.6096], ["O", 0.7903, 0.2525, 0.4715], ["O", 0.25, 0.5205, 0.9418], ["O", 0.7245, 0.8001, 0.6381], ["O", 0.7305, 0.4621, 0.5077], ["O", 0.3939, 0.1558, 0.4635], ["Ge", 0.6296, 0.3195, 0.6182], ["O", 0.1253, 0.5878, 0.6414], ["O", 0.3188, 0.8199, 0.6162], ["O", 0.7449, 0.5781, 0.6279], ["O", 0.5321, 0.6854, 0.6028], ["O", 0.7396, 0.394, 0.7063], ["O", 0.1015, 0.9425, 0.5918], ["O", 0.9786, 0.1355, 0.9547], ["Ge", 0.679, 0.6958, 0.6053], ["O", 0.4852, 0.7312, 0.8816], ["O", 0.5305, 0.2416, 0.7335], ["O", 0.232, 0.3873, 0.4664], ["O", 0.933, 0.2335, 0.689], ["Ge", 0.183, 0.5164, 0.4812], ["O", 0.6541, 0.5971, 0.444], ["O", 0.8383, 0.6627, 0.8385], ["O", 0.7562, 0.2467, 0.7611], ["O", 0.8321, 0.2679, 0.5506], ["O", 0.8745, 0.8637, 0.9804], ["O", 0.5733, 0.2938, 0.5214], ["Ge", 0.7987, 0.7699, 0.5243], ["O", 0.1445, 0.8385, 0.668], ["Ge", 0.7727, 0.5554, 0.4706], ["Ge", 0.9809, 0.9584, 0.8032], ["O", 0.6859, 0.0838, 0.5248], ["O", 0.5833, 0.4418, 0.7654], ["Ge", 0.7857, 0.5507, 0.865], ["Ge", 0.0322, 0.1921, 0.6541], ["O", 0.2017, 0.0033, 0.9541], ["O", 0.3224, 0.1081, 0.8439], ["O", 0.3149, 0.6787, 0.6827], ["O", 0.8634, 0.4717, 0.4423], ["O", 0.057, 0.695, 0.9665], ["O", 0.0991, 0.0653, 0.6655], ["Ge", 0.8808, 0.1252, 0.9188], ["O", 0.6844, 0.0107, 0.7676], ["O", 0.094, 0.5714, 0.7194], ["O", 0.4196, 0.4853, 0.5404], ["O", 0.3422, 0.768, 0.5513], ["O", 0.9772, 0.0779, 0.5405], ["Ge", 0.1712, 0.4857, 0.9027], ["O", 0.7298, 0.6874, 0.5586], ["O", 0.988, 0.8322, 0.776], ["O", 0.7437, 0.7769, 0.7731], ["Ge", 0.3548, 0.1402, 0.5118], ["O", 0.4297, 0.3936, 0.9792], ["Ge", 0.4953, 0.1953, 0.6873], ["Ge", 0.4498, 0.8106, 0.5898], ["Ge", 0.1849, 0.147, 0.9349], ["O", 0.917, 0.6127, 0.7706], ["O", 0.9102, 0.3588, 0.9691], ["O", 0.9443, 0.4997, 0.5837], ["Ge", 0.6719, 0.2968, 0.8505], ["O", 0.1814, 0.8084, 0.9072], ["Ge", 0.4169, 0.4555, 0.5893], ["Ge", 0.7076, 0.8852, 0.7406], ["O", 0.8496, 0.6693, 0.4909], ["O", 0.2384, 0.052, 0.5172], ["O", 0.5536, 0.1828, 0.9674], ["O", 0.9333, 0.7709, 0.9038], ["O", 0.3723, 0.9112, 0.6918], ["Ge", 0.2922, 0.8168, 0.6646], ["O", 0.0976, 0.0196, 0.4519], ["O", 0.5892, 0.821, 0.9511], ["O", 0.8817, 0.8761, 0.8321], ["Ge", 0.0717, 0.9386, 0.6406], ["O", 0.7039, 0.8475, 0.4955], ["Ge", 0.8567, 0.8765, 0.8822], ["Ge", 0.7654, 0.1204, 0.7873], ["O", 0.1202, 0.4883, 0.7973], ["Ge", 0.0258, 0.5197, 0.7609], ["Ge", 0.2791, 0.887, 0.9325], ["O", 0.929, 0.4693, 0.6658], ["Ge", 0.0232, 0.5962, 0.6768], ["O", 0.4846, 0.6296, 0.9596], ["O", 0.9617, 0.406, 0.5055], ["O", 0.6188, 0.1899, 0.5947], ["O", 0.3714, 0.9398, 0.8985], ["O", 0.9182, 0.6964, 0.6769], ["O", 0.5634, 0.4377, 0.5985], ["Ge", 0.6481, 0.3303, 0.7405], ["O", 0.6535, 0.2909, 0.8999], ["O", 0.4736, 0.4272, 0.4632], ["Ge", 0.9275, 0.3769, 0.9189], ["O", 0.8775, 0.2564, 0.894], ["O", 0.298, 0.4391, 0.6775], ["O", 0.642, 0.1211, 0.4418], ["O", 0.351, 0.3285, 0.6065], ["O", 0.3511, 0.8422, 0.9741], ["Ge", 0.1744, 0.9524, 0.4869], ["Ge", 0.8442, 0.8221, 0.6659], ["O", 0.8631, 0.0329, 0.4723], ["Ge", 0.8742, 0.7385, 0.7945], ["O", 0.09, 0.6034, 0.8878], ["O", 0.1568, 0.2328, 0.9736], ["O", 0.661, 0.4649, 0.9558], ["O", 0.8203, 0.8983, 0.7079], ["O", 0.7314, 0.168, 0.8339], ["Ge", 0.8246, 0.348, 0.508], ["Ge", 0.8445, 0.4758, 0.6196], ["O", 0.5445, 0.876, 0.5551], ["O", 0.7766, 0.3459, 0.6236], ["O", 0.5028, 0.9671, 0.4769], ["O", 0.0728, 0.3745, 0.9094], ["Ge", 0.3912, 0.084, 0.8878], ["O", 0.5218, 0.9007, 0.6274], ["O", 0.1186, 0.1323, 0.8897], ["Ge", 0.4847, 0.4206, 0.8025], ["O", 0.3375, 0.284, 0.5233], ["Ge", 0.6181, 0.1658, 0.9242], ["Ge", 0.9574, 0.1998, 0.567], ["O", 0.9113, 0.849, 0.4304], ["O", 0.5903, 0.8509, 0.7123], ["O", 0.1095, 0.011, 0.8205]]}, "definitions": "The barrier for holes is the channel's valence edge less the insulator's, and that for electrons is the insulator's conduction edge less the channel's. By our own rule, the glass's valence edge passes over one filled level for every 20 anions, which in oxides usually puts it 0.2 to 0.7 eV under the highest, and with nitrogen can put it further. Its conduction edge passes over up to as many empty levels that are spread over fewer than ten atoms.", "run_times": ["r²SCAN and HSE06 on the channel's crystal in our DFT code (8 atoms): 322 s on 16 vCPUs (Intel Xeon).", "melt, quench and vibrations of the glass with PET-MAD, 6 runs (114 atoms): 2,234 to 2,953 s each on 4 vCPUs (AMD EPYC).", "r²SCAN relaxation of the glass in our DFT code, 6 runs (114 atoms): 148 to 634 s each on 16 vCPUs (AMD EPYC, Intel Xeon).", "levels of the glass in our DFT code, once with HSE06 and twice with dielectric-dependent PBE0, 6 runs (114 atoms): 408 to 4,064 s each on 16 vCPUs (AMD EPYC, Intel Xeon).", "melt and quench of the insulator on the channel with PET-MAD, 10 runs (256 atoms): 1,246 to 1,752 s each on 16 vCPUs (AMD EPYC, Intel Xeon).", "r²SCAN relaxation of the stack in our DFT code, 10 runs (256 atoms): 335 to 808 s each on 16 vCPUs (AMD EPYC, Intel Xeon)."]}